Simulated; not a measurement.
{"formula": "HfCo4Ir", "space_group": "F-43m", "property": "Mössbauer parameters", "of": {"nucleus": "193Ir"}, "method": {"name": "r²SCAN", "program": "dft", "known_error": "In our tests its isomer shifts missed 7 measured ones by 0.12 mm/s on average, of a range of 2.5, but none was in an alloy."}, "notes": ["The parameters are for atoms at rest. They are calculated with harder PAW data than usual. Velocities are for the γ ray of 73 keV.", "The hyperfine field rests on the calculated magnetic order, leaves out its orbital and dipolar parts, which can be as large, and isn't given as a value. It has hardly been tested at this nucleus, and may be several times off.", "The isomer shift is against Ir metal, from the density at the nucleus by a straight line that is fitted to the measured shifts of 7 sites. So few sites make the known error itself unsure, and five of them are complex ions, which we calculated in salts of our own choice.", "The values leave out spin–orbit coupling.", "The remaining notes are on the crystal's structure and ground state.", "r²SCAN puts the magnetic metals Cr, Fe and Co too low in energy beside many of their compounds, so one that has been made can seem unstable, most of all where that element is among its competing phases.", "r²SCAN can give a metal moments that are too large, or that the real one lacks, and can choose the wrong order."], "values": {"sites": {"Ir": {"isomer_shift_mm_per_s": 0.25, "quadrupole_splitting_mm_per_s": 0, "contact_hyperfine_field_T": null}}}, "structure": {"cell": {"a": 6.737}, "sites": [["Hf", "4a", 0, 0, 0], ["Co", "16e", 0.6252, 0.6252, 0.6252], ["Ir", "4c", 0.25, 0.25, 0.25]], "relaxed_in": "r²SCAN", "starting_structure": "a calculated one from the Alexandria database"}, "ground_state": {"method": "r²SCAN", "program": "dft", "energy_above_hull_meV_per_atom": 65, "magnetic_order": "ferromagnetic"}, "notes_on_the_results": {"notes": ["At Ir the calculation gives a contact hyperfine field of +46.2 T, counted as positive along the crystal's net spin moment.", "By Löwdin's projections, Ir's d orbitals hold 8.07 electrons. These counts move charge from anions to cations, so they compare only between sites with like neighbours, and to about 0.03 electron."]}, "run_times": {"this_property": ["r²SCAN single point with electric field gradients, 2 runs (6 atoms, spin-polarised, 800 eV cutoff): 3.0 min (14×14×14 k-mesh) and 4.0 min (17×17×17 k-mesh) on 4 vCPUs (AMD EPYC).", "r²SCAN single point (6 atoms, 11×11×11 k-mesh, spin-polarised): 45 s on 4 vCPUs (AMD EPYC).", "Together these used 31 vCPU-minutes."]}}